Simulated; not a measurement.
{"material": "amorphous Ge₃₅Sb₂₁Se₄₄", "family": "infrared chalcogenide glasses", "design": {"base": "Se", "second": "Ge", "second_percent": 35, "third": "Sb", "third_percent": 21, "fourth": null, "fourth_percent": 0}, "nominal_atomic_percent": {"Ge": 35.0, "Sb": 21.0, "Se": 44.0}, "method": "One cell of this glass, which learned potentials quenched from the melt and DFT then relaxed. One cell's values scatter about the glass's. The melts were cooled under a load, which was chosen to bring six trial glasses near their measured densities. So fast a quench leaves more disorder than a real glass has, and the composition may really crystallise or unmix. VASP then calculated the cells in r²SCAN+rVV10 at one k-point, without spin. A cell counts as relaxed if no force is over 0.15 eV/Å. A learned potential proposes how the ions follow a strain or a field, and directions in which it slides are pinned. That can leave one cell's modulus a fifth too high. The moduli are Voigt's averages, an upper bound. Neighbours are counted within 0.4 Å of the sum of their covalent radii but not across four-membered rings, and their means are over the atoms. The mean bond length averages each kind of bond's median. The formation energy is from the elements' crystals and molecules, whose runs had their own cutoff and k-meshes, with no correction. The electrons' responses are plain r²SCAN's. The spectrum is of independent electrons on a finer mesh, with the empty bands raised by HSE06's shift. Tauc's line is fitted where α is 100,000 to 400,000 per cm. The index is at 1550 nm, from that spectrum alone. The index leaves out the defects' absorption, below the Tauc gap or under 0.25 eV in r²SCAN. A nearly gapless cell's index can be a fifth from the others'.", "check_against_measurements": {"summary": "Against measurements on chalcogenide films and glasses, this method's mean error, and its root-mean-square error in a change, were: density 3% low and 4% (32 cases, and 1 with no value); Young's modulus 14% low and 20% (32 cases); index 7% high and 11% (18 cases); dielectric constant κ 4% high and 24% (8 cases, and 2 with no value); Tauc gap 22% low and 29% (27 cases). Over amorphous materials of all sorts, they were 1% high and 2% for 50 bond lengths, and 1% high and 13% for 53 coordination numbers. Between like materials the Tauc gap did no better than predicting no change. There were too few cases to judge dielectric constant κ. No formation energy or thermal conductivity was compared.", "properties": {"density": {"bar": "met", "least_change_taken_as_resolved": "10%"}, "Young's modulus": {"bar": "missed, with an error in a change of 20%, against a bar of 13% and 44% for predicting no change", "least_change_taken_as_resolved": "22%"}, "refractive index": {"bar": "missed, with an error in a change of 11%, against a bar of 3.5% and 22% for predicting no change", "least_change_taken_as_resolved": "13%"}, "mean bond length": {"bar": "missed, with an error in a change of 2.7% among films, against a bar of 2% and 22% for predicting no change", "least_change_taken_as_resolved": "4%"}, "mean coordination number": {"bar": "missed, with an error in a change of 13% (15% among films), against a bar of 10% and 69% for predicting no change", "least_change_taken_as_resolved": "17%"}}, "failed": {"Tauc gap, between like materials": "an error in a change of 29%, against a bar of 9% and 24% for predicting no change"}}, "atoms_in_the_cell": {"Ge": 34, "Sb": 20, "Se": 43}, "density_g_per_cm3": 5.019, "youngs_modulus_gpa": 31.402, "mean_coordination": 2.948, "mean_bond_length_angstrom": 2.544, "formation_energy_ev_per_atom": -0.089, "refractive_index": 3.899, "tauc_gap_ev": 0.677, "bulk_modulus_gpa": 21.878, "shear_modulus_gpa": 12.453, "hse06_gap_between_levels_at_gamma_ev": 0.653, "failures": ["It gave no response to a field. Its ε∞ was very uneven or far too large, as a level in the gap can make it, and is left out."], "structure_from_the_learned_potential": {"cubic_cell_side_angstrom": 13.926, "positions_angstrom": {"Ge": [[1.308, 0.678, 13.517], [13.205, 10.753, 9.836], [13.732, 6.955, 6.018], [9.616, 7.291, 10.749], [12.121, 8.244, 1.684], [3.645, 13.907, 9.722], [6.951, 0.293, 3.54], [6.954, 3.778, 1.773], [12.816, 5.815, 11.367], [4.857, 3.964, 5.471], [3.395, 1.934, 2.578], [8.845, 8.794, 0.52], [13.018, 13.477, 13.498], [10.314, 9.013, 12.503], [13.825, 13.882, 8.835], [1.628, 10.144, 10.089], [0.18, 13.363, 2.765], [9.025, 6.284, 0.191], [7.064, 0.922, 8.951], [4.46, 3.971, 1.626], [1.005, 6.194, 8.072], [8.297, 1.578, 6.895], [7.083, 0.787, 13.129], [5.226, 3.431, 11.2], [12.367, 2.244, 11.634], [3.022, 10.738, 8.127], [3.246, 8.313, 5.271], [9.97, 11.278, 11.624], [4.333, 7.551, 9.806], [12.13, 12.349, 11.453], [4.549, 9.829, 3.777], [4.296, 7.046, 7.274], [11.066, 2.001, 5.826], [4.468, 8.758, 12.108]], "Sb": [[9.207, 11.323, 9.041], [3.062, 12.468, 13.79], [0.812, 1.898, 1.912], [7.872, 8.495, 6.966], [10.233, 2.657, 3.357], [1.314, 7.106, 3.806], [11.834, 8.855, 6.606], [4.868, 13.736, 1.914], [5.109, 13.069, 11.844], [7.121, 10.889, 0.465], [8.339, 11.391, 4.763], [3.118, 5.709, 0.078], [10.641, 5.512, 3.859], [7.523, 2.736, 4.354], [3.659, 12.354, 4.141], [13.687, 1.879, 5.399], [7.821, 4.172, 11.305], [1.101, 2.638, 11.612], [5.295, 7.629, 0.487], [4.688, 2.286, 8.825]], "Se": [[10.15, 9.307, 2.47], [6.85, 12.45, 8.93], [3.453, 12.975, 7.551], [11.018, 4.07, 11.076], [13.287, 13.286, 4.958], [11.444, 1.322, 13.597], [12.047, 5.861, 1.678], [0.167, 4.472, 13.153], [12.378, 12.3, 1.503], [3.574, 5.137, 11.481], [8.074, 8.965, 9.593], [9.99, 13.84, 6.415], [8.318, 1.324, 10.962], [4.36, 5.416, 3.571], [1.424, 13.34, 10.6], [3.531, 9.125, 1.715], [6.552, 6.261, 6.903], [13.319, 11.875, 7.724], [2.325, 10.027, 12.38], [0.822, 1.79, 7.768], [6.153, 10.496, 11.905], [12.562, 4.915, 5.624], [7.39, 6.723, 12.148], [3.621, 1.915, 4.946], [5.068, 9.715, 8.535], [8.794, 12.93, 2.719], [1.733, 11.6, 2.548], [13.589, 9.126, 3.3], [12.038, 8.747, 9.262], [13.627, 4.69, 9.275], [1.789, 7.691, 9.929], [6.894, 9.401, 3.691], [3.009, 4.944, 7.436], [11.714, 0.358, 9.962], [4.662, 1.918, 12.932], [8.903, 12.512, 13.349], [1.756, 9.884, 6.316], [8.323, 3.228, 13.741], [9.987, 7.034, 6.81], [7.703, 5.975, 2.254], [12.569, 8.9, 13.344], [6.412, 12.957, 5.528], [9.901, 3.282, 7.468]]}}, "structure_relaxed_by_dft": {"cubic_cell_side_angstrom": 14.004, "positions_angstrom": {"Ge": [[1.347, 0.8, 13.593], [13.373, 10.818, 9.834], [13.785, 7.078, 6.096], [9.636, 7.296, 10.795], [12.202, 8.217, 1.602], [3.697, 13.821, 9.915], [6.995, 0.259, 3.542], [6.994, 3.705, 1.717], [12.708, 5.809, 11.375], [4.945, 4.001, 5.465], [3.403, 1.959, 2.584], [8.884, 8.819, 0.535], [13.16, 13.576, 13.529], [10.34, 9.031, 12.545], [13.994, 13.962, 8.867], [1.681, 10.06, 10.108], [0.119, 13.548, 2.829], [8.981, 6.288, 0.225], [7.049, 0.904, 9.054], [4.519, 3.986, 1.624], [0.986, 6.212, 8.103], [8.234, 1.658, 6.939], [7.12, 0.888, 13.31], [5.186, 3.441, 11.368], [12.407, 2.206, 11.625], [3.066, 10.676, 8.154], [3.286, 8.246, 5.163], [10.077, 11.327, 11.706], [4.536, 7.474, 9.762], [12.284, 12.362, 11.505], [4.594, 9.902, 3.808], [4.248, 7.048, 7.205], [11.054, 2.144, 5.965], [4.519, 8.744, 12.116]], "Sb": [[9.248, 11.378, 9.112], [3.029, 12.57, 13.937], [0.794, 1.992, 1.941], [7.909, 8.451, 7.011], [10.32, 2.688, 3.42], [1.236, 7.017, 3.85], [11.846, 8.956, 6.624], [4.751, 13.713, 2.048], [5.199, 13.084, 12.077], [7.3, 11.05, 0.549], [8.415, 11.481, 4.886], [3.083, 5.759, 0.2], [10.613, 5.571, 3.845], [7.57, 2.751, 4.313], [3.645, 12.383, 4.37], [13.693, 1.994, 5.497], [7.786, 4.193, 11.244], [1.051, 2.734, 11.614], [5.25, 7.705, 0.513], [4.615, 2.177, 9.04]], "Se": [[10.285, 9.324, 2.444], [6.867, 12.483, 8.985], [3.543, 12.964, 7.698], [10.991, 3.968, 11.044], [13.037, 13.529, 4.928], [11.495, 1.279, 13.589], [11.968, 5.833, 1.598], [0.116, 4.584, 13.13], [12.554, 12.355, 1.455], [3.561, 5.198, 11.671], [8.112, 9.003, 9.663], [10.002, 0.019, 6.557], [8.284, 1.311, 11.063], [4.38, 5.425, 3.584], [1.438, 13.421, 10.702], [3.84, 9.659, 1.54], [6.576, 6.225, 6.847], [13.508, 11.955, 7.723], [2.359, 10.018, 12.392], [0.893, 1.823, 7.819], [6.231, 10.572, 12.087], [12.643, 5.016, 5.558], [7.413, 6.735, 12.164], [3.788, 1.894, 4.942], [5.149, 9.715, 8.532], [8.873, 12.964, 2.779], [1.674, 11.764, 2.768], [13.857, 9.094, 3.054], [12.091, 8.875, 9.275], [13.559, 4.749, 9.249], [1.909, 7.625, 9.948], [6.965, 9.512, 3.796], [2.881, 4.924, 7.29], [11.839, 0.296, 9.981], [4.732, 1.959, 13.16], [9.114, 12.6, 13.45], [1.823, 9.865, 6.286], [8.419, 3.373, 13.738], [10.107, 7.06, 6.905], [7.765, 5.903, 2.334], [12.623, 8.908, 13.337], [6.463, 13.049, 5.572], [9.806, 3.447, 7.516]]}}, "run_times": ["melt and quench on a learned NEP in LAMMPS, and an anneal on PET-MAD-S 1.6, 6 runs (97 to 103 atoms): 1,089 to 1,382 s each on 4 vCPUs (AMD EPYC).", "r²SCAN+rVV10 relaxation in VASP, 6 runs (97 to 103 atoms): 425 to 3,477 s each on 16 vCPUs (AMD EPYC).", "r²SCAN response to a field in VASP, 3 runs (97 to 103 atoms): 2,613 to 4,188 s each on 16 vCPUs (AMD EPYC, Intel Xeon).", "r²SCAN+rVV10 force constants in VASP, 3 runs (97 to 103 atoms): 538 to 607 s each on 16 vCPUs (AMD EPYC).", "r²SCAN+rVV10 elastic constants in VASP, 6 runs (97 to 103 atoms): 620 to 1,033 s each on 16 vCPUs (AMD EPYC, Intel Xeon).", "HSE06 levels in VASP, 4 runs (97 to 103 atoms): 174 to 256 s each on 16 vCPUs (AMD EPYC).", "r²SCAN optical spectrum in VASP, 4 runs (97 to 103 atoms): 306 to 760 s each on 16 vCPUs (AMD EPYC, Intel Xeon).", "r²SCAN response to a field in VASP, with no result: 5,155 s on 16 vCPUs (AMD EPYC)."]}